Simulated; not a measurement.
{"formula": "Cs3KCd2Pb2", "space_group": "Pm", "property": "electric field gradients and quadrupole couplings", "method": {"name": "r²SCAN", "program": "dft", "known_error": "In our tests on 74 crystals, 83 quadrupole couplings of various elements lay typically 10% from the measured ones, and within 25% four times in five, though small ones can be far off."}, "notes": ["The gradients are for atoms at rest. Vzz is the tensor's principal value of largest size. A coupling is the size of eQVzz/h, for the isotope's tabulated quadrupole moment Q (Stone, IAEA, INDC(NDS)-0833, 2021). A site's number counts its element's sites in the structure's order.", "Spin–orbit coupling is left out, which can move the gradients at and beside Pb. In our tests it moved some heavy elements' by next to nothing, and Bi's in Bi₂Se₃ by over half.", "We haven't compared a gradient at Pb1 and Pb2 with measurement, so the known error doesn't cover it.", "The remaining notes are on the crystal's structure and ground state.", "Without spin–orbit coupling, the gap in r²SCAN of a compound of Pb, Bi or Po can be far wider than the real one, as it is in PbTe and Bi₂Te₃.", "With spin–orbit coupling a gap in r²SCAN is usually too narrow, so it needn't be nearer the real one than the gap without."], "caution": "Some of these results are doubtful; see the notes after them.", "values": {"sites": {"Cs1": {"Vzz_1e21_V_per_m2": -4.93, "asymmetry": 0.02, "isotope": "133Cs", "quadrupole_coupling_size_MHz": 0.409, "highest_NQR_line_MHz": 0.088}, "Cs2": {"Vzz_1e21_V_per_m2": 3.21, "asymmetry": 0.9, "isotope": "133Cs", "quadrupole_coupling_size_MHz": 0.266, "highest_NQR_line_MHz": 0.052}, "Cs3": {"Vzz_1e21_V_per_m2": -4.4, "asymmetry": 0.08, "isotope": "133Cs", "quadrupole_coupling_size_MHz": 0.365, "highest_NQR_line_MHz": 0.078}, "K": {"Vzz_1e21_V_per_m2": 0.62, "asymmetry": 0.98, "isotope": "39K", "quadrupole_coupling_size_MHz": 0.91, "highest_NQR_line_MHz": 0.522}, "Cd": {"Vzz_1e21_V_per_m2": -22.7, "asymmetry": 0.27}, "Pb1": {"Vzz_1e21_V_per_m2": -16.9, "asymmetry": 0.61}, "Pb2": {"Vzz_1e21_V_per_m2": 13.0, "asymmetry": 0.55}}}, "structure": {"cell": {"a": 7.192, "b": 6.939, "c": 7.688, "beta": 107.03}, "sites": [["Cs", "1a", 0, 0, 0], ["Cs", "1a", 0.3559, 0, 0.6771], ["Cs", "1b", 0.0775, 0.5, 0.3552], ["K", "1b", 0.7339, 0.5, 0.6837], ["Cd", "2c", 0.5377, 0.2475, 0.1883], ["Pb", "1a", 0.7907, 0, 0.4464], ["Pb", "1b", 0.3148, 0.5, 0.9137]], "relaxed_in": "r²SCAN", "starting_structure": "a calculated one from the Open Quantum Materials Database"}, "ground_state": {"method": "r²SCAN", "program": "dft", "energy_above_hull_meV_per_atom": 8, "magnetic_order": "none"}, "notes_on_the_results": {"notes": ["Where the asymmetry is near 1, Vzz's sign and axis say little."]}, "run_times": {"this_property": ["r²SCAN single point with electric field gradients (8 atoms, 120 k-points): 75 s on 4 vCPUs (Intel Xeon)."]}}